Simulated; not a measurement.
{"formula": "BaS2O7", "space_group": "P-1", "property": "point defect", "of": {"defect": "interstitial H"}, "method": {"name": "HSE06 supercell at one k-point, with the atoms held where r²SCAN left them after a search in PBEsol, and corrected for its size", "program": "VASP 6.6.1, with our DFT code for the band gap and the permittivities, and pydefect 0.10.1 for the correction", "known_error": "Hydrogen's levels were 0.09 eV from measured ones on average in eight semiconductors, though in wide gaps it came out deep where a shallow state is also seen."}, "notes": ["Charges from +1 to −1 were calculated, in a supercell of 60 atoms whose images lie 10.8 Å apart. There, at one mean-value k-point, away from Γ, VASP relaxed eleven defect structures with PBEsol, and then, with r²SCAN, the best at each charge that the defect held. A relaxation stops, often at its first step in the second functional, once it is predicted to gain under 4 meV more in the first or 8 meV in the second, and that gain is counted. One that runs out of steps may have up to 50 meV left. The size correction (after Kumagai and Oba) uses a static permittivity of 4.4 to 7.7 by axis.", "Only its likeliest places were calculated, so a lower one may have been missed. Only the nearest neighbours are listed, so longer bonds may be left out.", "The remaining notes are on the crystal's structure and ground state.", "The gap in r²SCAN is typically 20 to 30% too narrow, by our tests."], "caution": "Some of these results are doubtful; see the notes after them.", "values": {"host_band_gap_eV": 7.02, "stable_charges": [1, -1], "transition_levels": [{"charges": "+1/-1", "above_valence_band_eV": 2.97, "below_conduction_band_eV": 4.05}]}, "structure": {"cell": {"a": 5.202, "b": 8.038, "c": 10.257, "alpha": 99.65, "beta": 103.44, "gamma": 108.95}, "sites": [["Ba", "1a", 0, 0, 0], ["Ba", "1h", 0.5, 0.5, 0.5], ["S", "2i", -0.007, 0.6942, 0.2783], ["S", "2i", 0.1703, 0.6917, 0.7803], ["O", "2i", 0.0018, 0.8039, 0.18], ["O", "2i", 0.195, 0.2939, 0.6408], ["O", "2i", -0.1075, 0.7036, 0.7744], ["O", "2i", 0.1736, 0.5161, 0.8345], ["O", "2i", 0.2658, 0.6976, 0.3536], ["O", "2i", 0.2116, 0.6646, 0.6448], ["O", "2i", 0.3993, 0.8399, 0.8903]], "relaxed_in": "r²SCAN", "starting_structure": "a guess, made by putting other elements into another crystal's structure, and relaxing or resizing it with learned potentials"}, "ground_state": {"method": "r²SCAN", "program": "our DFT code", "energy_above_hull_meV_per_atom": 14, "magnetic_order": "none"}, "notes_on_the_results": {"notes": ["VASP then ran HSE06 on four of the defect's structures and on the perfect cell, with the atoms held. Those are the states that were stable in r²SCAN or might become so, and the hybrid hasn't tested any other charge. The valence-band top is the perfect cell's highest level, moved by r²SCAN's step from its k-point to the true top, and the gap of 7.0 eV is HSE06's by our DFT code.", "As the Fermi level rises through the gap, the defect's charge goes from +1 to −1. (+1/−1) lies 2.97 eV above the valence-band top and 4.05 eV below the conduction-band bottom. It takes more than one electron at once (negative U), and there the charge 0 lies 0.69 eV higher.", "Counting from the valence-band top, the study from r²SCAN's energies, in the same gap, has (+1/−1) at 2.90 eV.", "At a charge of +1, it has 1 O at 1.09 Å, and 2 O atoms have moved 1.9 to 2.1 Å off their sites. At a charge of −1, it has 1 S at 1.35 Å, and one S atom has moved 1.6 Å towards it.", "At a charge of +1 and −1 at least one starting structure didn't settle, or rearranged the whole cell, and is left out.", "HSE06 often makes so wide a gap too narrow, by a few tenths of an eV or, in the widest, by over 2 eV, so levels may lie further from one edge or both than is given, and one just inside the true gap may be missed.", "The remaining notes are on the crystal's structure and ground state.", "The crystal's relaxation moved far from the starting structure."]}, "run_times": {"this_property": ["Our DFT code, r²SCAN single point (20 atoms, 30 k-points): 9 s on 4 vCPUs (AMD EPYC).", "Our DFT code, HSE06 single point with band energies (20 atoms, 18 k-points, bands at 3 k-points): 2.8 min on 16 vCPUs (Intel Xeon).", "Our DFT code, r²SCAN single point with band energies (20 atoms, 64 k-points, bands at 4 k-points): 19 s on 16 vCPUs (Intel Xeon).", "Our DFT code, r²SCAN DFPT Γ-point phonons, permittivity and Born charges with their ground state (20 atoms, 30 k-points, further k-points of its own for the field's response): 65 s on 16 vCPUs (AMD EPYC).", "pydefect, finite-size charge corrections, 21 runs: 2 to 3 s each on 4 vCPUs, summing to 50 s.", "Its runs, timed or not, include those on the perfect crystal, and the semilocal search for the defect's structures."]}}